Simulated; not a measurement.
{"formula": "BaBiO2I", "space_group": "Cmcm", "property": "electric field gradients and quadrupole couplings", "method": {"name": "r²SCAN", "program": "dft", "known_error": "In our tests on 74 crystals, 83 quadrupole couplings of various elements lay typically 10% from the measured ones, and within 25% four times in five, though small ones can be far off."}, "notes": ["The gradients are for atoms at rest. Vzz is the tensor's principal value of largest size. A coupling is the size of eQVzz/h, for the isotope's tabulated quadrupole moment Q (Stone, IAEA, INDC(NDS)-0833, 2021, and for Bi arXiv:2503.19488). The gradients are calculated with harder PAW data than usual, which can change the gradients at elements other than Bi by about a tenth.", "Spin–orbit coupling is left out, which can move the gradients at and beside Bi and I. In our tests it moved some heavy elements' by next to nothing, and Bi's in Bi₂Se₃ by over half.", "The remaining notes are on the crystal's structure and ground state.", "With spin–orbit coupling a gap in r²SCAN is usually too narrow, so it needn't be nearer the real one than the gap without."], "caution": "Some of these results are doubtful; see the notes after them.", "structure": {"cell": {"a": 6.11, "b": 14.274, "c": 5.864}, "sites": [["Ba", "4c", 0, 0.1009, 0.25], ["Bi", "4c", 0, 0.432, 0.25], ["O", "8e", 0.2785, 0, 0], ["I", "4c", 0, 0.7527, 0.25]], "relaxed_in": "r²SCAN", "starting_structure": "a measured one from the Crystallography Open Database"}, "values": {"sites": {"Ba": {"Vzz_1e21_V_per_m2": -4.59, "asymmetry": 0.99, "isotope": "137Ba", "quadrupole_coupling_size_MHz": 26.2, "highest_NQR_line_MHz": 15.1}, "Bi": {"Vzz_1e21_V_per_m2": -31.5, "asymmetry": 0.49, "Vzz_axis": "along b", "isotope": "209Bi", "quadrupole_coupling_size_MHz": 321, "highest_NQR_line_MHz": 52.5}, "O": {"Vzz_1e21_V_per_m2": 5.72, "asymmetry": 0.78, "isotope": "17O", "quadrupole_coupling_size_MHz": 3.54, "highest_NQR_line_MHz": 0.971}, "I": {"Vzz_1e21_V_per_m2": 5.31, "asymmetry": 0.18, "isotope": "127I", "quadrupole_coupling_size_MHz": 88.3, "highest_NQR_line_MHz": 26.3}}}, "ground_state": {"method": "r²SCAN", "program": "dft", "energy_above_hull_meV_per_atom": 0, "magnetic_order": "none"}, "notes_on_the_results": {"notes": ["By Löwdin's projections, Bi's p orbital along the axis of Vzz holds 0.74 electrons, and the two across it 0.54 each on average. These counts move charge from anions to cations, so they compare only between sites with like neighbours, and to about 0.03 electron. In our tests such counts followed large changes of a gradient, but not always those of about 10%.", "Where the asymmetry is near 1, Vzz's sign and axis say little.", "The remaining notes are on the crystal's structure and ground state.", "Without spin–orbit coupling, a wide gap in r²SCAN of an oxide of Bi is typically within about 10% of the measured edge of absorption."]}, "run_times": {"this_property": ["r²SCAN single point with electric field gradients (10 atoms, 160 k-points, 800 eV cutoff): 38 s on 4 vCPUs (AMD EPYC).", "r²SCAN single point (10 atoms, 160 k-points): 17 s on 4 vCPUs (AMD EPYC).", "Together these used 3.7 vCPU-minutes."]}}